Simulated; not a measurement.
{"title": "A matched pair for the selective deposition of Mo: MoOCl₄, with SiMe₃(NMe₂) as the inhibitor, on W(110) and on SiO₂", "precursor": "MoOCl₄ [tetrachlorooxomolybdenum]", "inhibitor": "SiMe₃(NMe₂) [(dimethylamino)trimethylsilane]", "co-reactant": "H₂ [hydrogen]", "series": ["Selective deposition: each precursor, after SiMe₃(NMe₂) [(dimethylamino)trimethylsilane], on two surfaces. The first is bare W(110), and the second is amorphous SiO₂ with 4.1 OH per nm²", "Selective deposition: MoOCl₄ [tetrachlorooxomolybdenum], after each inhibitor, on two surfaces. The first is bare W(110), and the second is amorphous SiO₂ with 4.1 OH per nm²"], "method": "Plane-wave PAW DFT, on periodic slabs. Learned potentials quenched any glass and proposed the poses and paths, and r²SCAN+rVV10 refined the lowest, so it gives the structures, bond lengths and charges. The other functionals' energies are single points on those structures, with hybrids only where the slab has a gap. A lower pose or path may exist, and only a few sorts of first reaction were searched. On a layer those were up to three sorts at what is left of the surface, and one attack on the inhibitor.", "known_errors": "Such calculations failed our test of whether they predict a measured selectivity. A kinetic rule, which we fixed beforehand, turned their energies into a call of growth on one surface, on the other, or with no selectivity. It was right for 22 of 50 published cases (44%), where always saying “no selectivity” is right for 25. Of the 25 selective cases it got 6 and had 3 backwards, and it called 9 of the other 25 selective. Where all the functionals agreed it was right for 19 of 38. On 24 further cases it got 11, as does that same guess. This tests the slabs, the energies and that rule together, and says nothing of any one energy's accuracy. The simpler comparisons of rates that are given here weren't tested themselves, and neither they nor the methods' agreement should be read as a forecast of whether or where a film grows. Each surface is one small, ideal patch, which is taken to stay as it is. A rate is that of the most reactive site that was found, however scarce, so a face with few such sites can seem as reactive as one with many. Steps, grain boundaries, dirt, later reactions, the precursor's decomposition in the gas and the growth of nuclei are left out, so a ratio of first steps' rates isn't a film's selectivity. This method's transition states missed our check against measurements: r²SCAN+rVV10 put 18 of 19, mostly of small molecules on silicon and metals, lower against the gas than experiments do, and was off by 0.38 eV on average (76% of their mean size, or 3.7 decades in a rate at 250 °C), and rev-vdW-DF2 by 0.30 eV (59%). A second check judged r²SCAN+rVV10's mean errors by pass marks that we fixed beforehand. Its measurements are mostly of small molecules, and its desorptions mostly of weakly bound ones, near 200 K. The 55 free-energy barriers to desorption from metals were 22% off, mostly too high, which passes, but is no better than guessing one value for all (rev-vdW-DF2 was 30% off, mostly too low, and misses). Without Au and Ag r²SCAN+rVV10's error is 32%, which would miss. The 31 on bare oxides and graphite were 18% off, which passes (rev-vdW-DF2 was 29% off, and misses). The 20 prefactors of desorption were 1.5 decades off, mostly too high, which only just passes, but is no better than guessing one value for all. The 16 free-energy barriers to a first reaction on metals were 26% off, mostly too low, which misses (rev-vdW-DF2 was 26% off, mostly too low, and misses). The 14 free-energy barriers to a layer's decomposition on metals were 51% off, mostly too high, which misses, and is no better than guessing one value for all (rev-vdW-DF2 was 50% off, and misses). The worst was four times too high, in a perfect layer that left its fragments no free site, and 3 more layers gave no value. The 10 chances that a precursor reacts at a collision were 4.2 decades off, too high in 8, which misses, and is no better than guessing one value for all (rev-vdW-DF2 was 4.0 decades off, too high in 8, and misses). About half of those references are our estimates from the dose that saturates a face, whereas the calculation is for its best site. The 12 chances that H₂ or CH₄ reacts at a collision with a metal were 1.6 decades off, too high in 12, which passes (rev-vdW-DF2 was 1.0 decades off, too high in 10, and passes). The 43 full layers' densities were 27% off, which misses. On metals the outcome was right for 42 of 43 molecules that react on heating, and 18 of 27 that leave whole, which misses. Another 5 of its slowest cases hadn't ended. No rate was checked for a precursor of Mo, Ru or Hf, on a native oxide, or for any precursor on a layer. The SiO₂ slab isn't in its lowest form. The values here count from the slab as it was prepared, unless they say otherwise.", "definitions": "Energies are electronic ones, in eV, with no zero-point term. A binding energy, a top and a reaction energy count from the surface and the molecule apart, and are negative where they lie lower. A reaction's top is its highest saddle, or what stands in for one, and its products may lie higher still. Its barrier is that top above the whole molecule's bound state, as it's given. No barrier was searched between that state and the gas or a path's start, so the desorption barrier is taken as the binding's size. A reaction's values are those of the site where its path was followed, and its product may lie lower at another. A table of the fastest reaction's rates takes each method's own fastest at each temperature. But on a layer each reaction's way in from the gas was followed too, and gives the top where it's the harder step. A layer's loss counts from the intact layer, with any co-reactant apart. It's that of one of the better-held molecules, so a weaker one may go sooner, and the last ones later. A method that has no value for it is given r²SCAN+rVV10's in the fates. Those and the uptakes are a freshly dosed layer's, before any co-reactant. A star marks what is bound to the surface, and ·H a molecule or ligand that has taken up a hydrogen.", "rates": {"about": "Rates are by transition-state theory, from each named method's energies on r²SCAN+rVV10's structures, with a value for each temperature. The spread is the range of the methods' logarithms. rev-vdW-DF2 and optB88-vdW are close kin, so their agreement shows little. Gases are ideal, with their translation, rigid rotation, symmetry number and spin. Calculated vibrations are r²SCAN+rVV10's harmonic ones, of the whole molecule and of the surface's light atoms that it engages. A small imaginary one counts as real, and any under 50 cm⁻¹ is raised to that. Vibrations from the clean face are r²SCAN+rVV10's harmonic ones for the same sort of state without the inhibitor, so they leave out any entropy that crowding takes. Estimated vibrations come from a rule of ours, which turns a gas's rigid motions into soft vibrations and is fitted to calculated ones, so their prefactors are only typical ones. On 919 calculated states, most of them outside that fit, it misses the free energy's thermal part by 12% on average (about 13-fold in a rate at 280 °C), and by far more with bulky ligands, so it's shifted to match a like calculated state where there is one. Every site is taken to cover 0.2 nm², to match the calculated one, to ignore its neighbours and to trap each molecule that strikes it while it's empty. Desorption follows from that by detailed balance. “At once” marks a constant over kT/h, about 10¹³ s⁻¹, where this theory fails and no spread is given. A reaction's rate is how fast an unreacted site is converted for good, if that were its only reaction. A product can fall back until its by-product leaves, or until a further step uses it up, which is assumed to take a second. Only the time that a site spends unreacted is counted, so a rate can exceed that step's. A reaction with no barrier, whose product lies below the bound molecule, is taken straight from the gas, with no wait as that molecule, so its rate is an upper limit. A layer's group that leaves as a molecule counts as lost only once it's in the gas. An H atom that splits off an arriving molecule on a metal is assumed not to return. The rate includes the wait for a molecule, so it can't exceed the collisions, and methods that all reach that limit may still differ on the barrier. Tunnelling, other conformers and a weakly bound molecule's free gliding are left out, so the spread isn't the whole error. These are single steps on an ideal face, and not rates of growth.", "celsius": [250, 400, 550], "pressures_Pa": {"precursor": 10, "inhibitor": 100, "co-reactant": 100}}, "surfaces": {"W(110)": {"is": "bare W(110)", "work_function_eV": {"r²SCAN+rVV10": 4.99}}, "SiO₂": {"is": "amorphous SiO₂ with 4.1 OH per nm²", "note": "This is one patch of 1.5 nm² of one glass, whose sites differ from each other and from other patches'. It has strained small rings, and hollows about 5 Å deep.", "slab's_band_edges_from_the_vacuum_eV": {"r²SCAN+rVV10": {"highest_filled": -8.15, "lowest_empty": -1.93}, "HSE06-D3(BJ)": {"highest_filled": -9.09, "lowest_empty": -1.75}}}}, "precursor_on_the_clean_surfaces": {"W(110)": {"cell": "1.13 nm², 64 atoms before the gas, 3×3 k-points and 540 eV", "whole_molecule": "No adsorbed state in which it stays whole is given.", "fastest_reaction_by_r²SCAN+rVV10_at_400_C": {"equation": "MoOCl₄ → MoOCl₃* + Cl*", "doubts": ["Some of these results are doubtful; see the notes after them."], "sort": "scission of its Mo–Cl bond", "bader_charge_of_the_gas's_atoms_at_its_end_e": -2.04, "reaction_energy_eV": {"r²SCAN+rVV10": -7.3, "rev-vdW-DF2": -6.63, "optB88-vdW": -6.55, "spread": "0.75 eV (10%)"}, "vibrations": "calculated", "notes_on_the_results": {"doubts": ["No barrier was found on the path to its product, so its rate is an upper limit.", "Its reaction energy is that of a lower form of the product, to which no way was calculated."]}}, "log10_rate_of_the_fastest_reaction_per_site_per_second": {"r²SCAN+rVV10": [4.2, 4.1, 4.1], "rev-vdW-DF2": [4.2, 4.1, 4.1], "optB88-vdW": [4.2, 4.1, 4.1], "spread": [0.0, 0.0, 0.0]}, "other_reactions": [{"equation": "MoOCl₄ → MoCl₂* + O* + Cl* + Cl*, in which further bonds part too", "doubts": ["Some of these results are doubtful; see the notes after them."], "r²SCAN+rVV10": {"reaction_energy_eV": -8.72}, "notes_on_the_results": {"doubts": ["No path was found.", "Bonds other than its own changed too, and the energies include that.", "Its reaction energy is that of a lower form of the product, to which no way was calculated."]}}], "notes_on_the_results": {"doubts": ["No bound state of the whole molecule was found, as the poses that DFT relaxed reacted."]}}, "SiO₂": {"cell": "1.45 nm², 101 atoms before the gas, 1×1 k-points and 540 eV", "whole_molecule": {"held_by": "1 bond between its Mo and the face's O and 1 hydrogen bond between its Cl and the face's H", "shortest_distances_Å": {"its Mo to the face's O": 2.42, "its Cl to the face's H": 2.36}, "its_most_stretched_bond": "Mo–Cl, by 4%", "bader_charge_of_the_bound_molecule_e": -0.02, "binding_energy_eV": {"r²SCAN+rVV10": -0.96, "rev-vdW-DF2": -0.78, "optB88-vdW": -0.95, "HSE06-D3(BJ)": -0.97, "ωB97M-V": -0.99, "spread": "0.21 eV (22%)"}, "vibrations": "calculated", "desorption": {"log10_prefactor_per_second_at_400_C": 17.2, "log10_rate_constant_per_second": {"r²SCAN+rVV10": [9.2, 11.0, 12.1], "rev-vdW-DF2": [10.9, 12.3, 13.2], "optB88-vdW": [9.3, 11.0, 12.1], "HSE06-D3(BJ)": [9.0, 10.9, 12.0], "ωB97M-V": [8.9, 10.7, 11.9], "spread": [2.0, 1.6, 1.3]}}}, "fastest_reaction_by_r²SCAN+rVV10_at_400_C": {"equation": "O–H* + MoOCl₄ → O–MoOCl₃* + HCl", "doubts": ["Some of these results are doubtful; see the notes after them."], "sort": "exchange of its Cl with the face's O–H", "lengths_at_its_top_Å": {"O–Mo, forming": 3.18}, "barrier_eV": {"r²SCAN+rVV10": 0.66, "rev-vdW-DF2": 0.58, "optB88-vdW": 0.61, "HSE06-D3(BJ)": 0.63, "ωB97M-V": 0.68, "spread": "0.10 eV (15%)"}, "top_eV": {"r²SCAN+rVV10": -0.3, "rev-vdW-DF2": -0.2, "optB88-vdW": -0.33, "HSE06-D3(BJ)": -0.34, "ωB97M-V": -0.31, "spread": "0.14 eV (47%)"}, "reaction_energy_with_the_by_product_in_the_gas_eV": {"r²SCAN+rVV10": 0.03, "rev-vdW-DF2": 0.08, "optB88-vdW": -0.03, "HSE06-D3(BJ)": -0.04, "ωB97M-V": -0.06, "spread": "0.14 eV"}, "the_same_with_the_product_settled_to_a_lower_form_which_the_rates_do_not_use_eV": {"r²SCAN+rVV10": -0.5, "rev-vdW-DF2": -0.35, "optB88-vdW": -0.5, "HSE06-D3(BJ)": -0.54, "ωB97M-V": -0.63, "spread": "0.28 eV (56%)"}, "desorption_barrier_of_the_by_product_eV": {"r²SCAN+rVV10": 0.5, "rev-vdW-DF2": 0.4, "optB88-vdW": 0.44, "HSE06-D3(BJ)": 0.42, "ωB97M-V": 0.36, "spread": "0.14 eV (28%)"}, "vibrations": "calculated", "log10_prefactor_per_second_at_400_C": 13.0, "notes_on_the_results": {"doubts": ["Its top is that of an earlier step, on the one way that DFT traced back from its path's start, and another way might be lower."]}}, "log10_rate_of_the_fastest_reaction_per_site_per_second": {"r²SCAN+rVV10": [1.4, 1.0, 0.8], "rev-vdW-DF2": [0.5, 0.3, 0.2], "optB88-vdW": [1.8, 1.3, 1.0], "HSE06-D3(BJ)": [1.9, 1.4, 1.1], "ωB97M-V": [1.6, 1.1, 0.9], "spread": [1.4, 1.1, 0.9]}, "other_reactions": [{"equation": "O–H* + MoOCl₄ → O–MoCl₄(OH)*", "doubts": ["Some of these results are doubtful; see the notes after them."], "r²SCAN+rVV10": {"reaction_energy_eV": -0.13}, "notes_on_the_results": {"doubts": ["At 400 °C its product mostly falls back.", "Its product is only a shoulder just past the saddle, and no settled form of it was found."]}}]}}, "inhibitor_on_the_clean_surfaces": {"W(110)": {"cell": "1.13 nm², 64 atoms before the gas, 3×3 k-points and 510 eV", "whole_molecule": {"held_by": "1 bond between its N and the face's W", "shortest_distances_Å": {"its N to the face's W": 2.41}, "its_most_stretched_bond": "Si–N, by 6%", "bader_charge_of_the_bound_molecule_e": -0.08, "binding_energy_eV": {"r²SCAN+rVV10": -1.38, "rev-vdW-DF2": -1.11, "optB88-vdW": -1.14, "spread": "0.27 eV (20%)"}, "vibrations": "calculated", "desorption": {"log10_prefactor_per_second_at_400_C": 18.8, "log10_rate_constant_per_second": {"r²SCAN+rVV10": [6.2, 9.0, 10.8], "rev-vdW-DF2": [8.8, 11.1, 12.5], "optB88-vdW": [8.6, 10.9, 12.3], "spread": [2.6, 2.1, 1.7]}}}, "fastest_reaction_by_r²SCAN+rVV10_at_400_C": {"equation": "SiMe₃(NMe₂) → C₅H₁₄NSi* + H*, by C–H scission", "doubts": ["Some of these results are doubtful; see the notes after them."], "sort": "scission of one of its C–H bonds", "lengths_at_its_top_Å": {"C–H, parting": 1.39}, "bader_charge_of_the_gas's_atoms_at_its_end_e": -1.13, "barrier_eV": {"r²SCAN+rVV10": 0.32, "rev-vdW-DF2": 0.34, "optB88-vdW": 0.43, "spread": "0.11 eV (34%)"}, "top_eV": {"r²SCAN+rVV10": -1.06, "rev-vdW-DF2": -0.76, "optB88-vdW": -0.7, "spread": "0.36 eV (34%)"}, "reaction_energy_eV": {"r²SCAN+rVV10": -2.61, "rev-vdW-DF2": -2.16, "optB88-vdW": -2.03, "spread": "0.58 eV (22%)"}, "vibrations": "calculated", "log10_prefactor_per_second_at_400_C": 12.1, "notes_on_the_results": {"doubts": ["By r²SCAN+rVV10 at 400 °C its H could return within a second, so its rate holds only if that H is carried off.", "Its reaction energy is that of a lower form of the product, to which no way was calculated."]}}, "log10_rate_of_the_fastest_reaction_per_site_per_second": {"r²SCAN+rVV10": [5.3, 5.3, 4.9], "rev-vdW-DF2": [5.3, 4.4, 3.4], "optB88-vdW": [5.2, 4.0, 3.0], "spread": [0.1, 1.3, 1.9]}, "other_reactions": [{"equation": "SiMe₃(NMe₂) → SiMe₃* + NMe₂*", "doubts": ["Some of these results are doubtful; see the notes after them."], "r²SCAN+rVV10": {"reaction_energy_eV": -2.57}, "notes_on_the_results": {"doubts": ["No path was found.", "On its path the molecule comes near its periodic image, so the values include that contact."]}}]}, "SiO₂": {"cell": "1.45 nm², 101 atoms before the gas, 1×1 k-points and 540 eV", "whole_molecule": {"held_by": "1 hydrogen bond between its N and the face's H", "shortest_distances_Å": {"its N to the face's H": 1.61}, "its_most_stretched_bond": "Si–N, by 3%", "bader_charge_of_the_bound_molecule_e": 0.12, "binding_energy_eV": {"r²SCAN+rVV10": -1.08, "rev-vdW-DF2": -1.06, "optB88-vdW": -1.3, "HSE06-D3(BJ)": -1.18, "ωB97M-V": -1.06, "spread": "0.24 eV (22%)"}, "vibrations": "calculated", "desorption": {"log10_prefactor_per_second_at_400_C": 18.2, "log10_rate_constant_per_second": {"r²SCAN+rVV10": [8.8, 10.9, 12.2], "rev-vdW-DF2": [9.0, 11.1, 12.4], "optB88-vdW": [6.7, 9.3, 10.9], "HSE06-D3(BJ)": [7.9, 10.2, 11.7], "ωB97M-V": [9.1, 11.1, 12.4], "spread": [2.4, 1.8, 1.5]}}}, "fastest_reaction_by_r²SCAN+rVV10_at_400_C": {"equation": "O–H* + SiMe₃(NMe₂) → O–SiMe₃* + HNMe₂", "doubts": ["Some of these results are doubtful; see the notes after them."], "sort": "exchange of its NMe₂ with the face's O–H", "lengths_at_its_top_Å": {"O–H, parting": 2.16, "H–N, forming": 1.02, "Si–O, forming": 1.93}, "barrier_eV": {"r²SCAN+rVV10": 0.45, "rev-vdW-DF2": 0.48, "optB88-vdW": 0.43, "HSE06-D3(BJ)": 0.54, "ωB97M-V": 0.38, "spread": "0.16 eV (36%)"}, "top_eV": {"r²SCAN+rVV10": -0.64, "rev-vdW-DF2": -0.59, "optB88-vdW": -0.87, "HSE06-D3(BJ)": -0.64, "ωB97M-V": -0.68, "spread": "0.28 eV (44%)"}, "reaction_energy_with_the_by_product_in_the_gas_eV": {"r²SCAN+rVV10": -0.99, "rev-vdW-DF2": -0.92, "optB88-vdW": -1.02, "HSE06-D3(BJ)": -1.01, "ωB97M-V": -1.0, "spread": "0.10 eV (10%)"}, "desorption_barrier_of_the_by_product_eV": {"r²SCAN+rVV10": 0.51, "rev-vdW-DF2": 0.47, "optB88-vdW": 0.66, "HSE06-D3(BJ)": 0.54, "ωB97M-V": 0.54, "spread": "0.19 eV (37%)"}, "vibrations": "calculated", "log10_prefactor_per_second_at_400_C": 12.1, "notes_on_the_results": {"doubts": ["An approximate top stands in for its transition state, so its rate is rough.", "Its top is a saddle that a separate search of ours found, and wasn't converged again here."]}}, "log10_rate_of_the_fastest_reaction_per_site_per_second": {"r²SCAN+rVV10": [3.3, 2.4, 1.7], "rev-vdW-DF2": [2.8, 2.0, 1.4], "optB88-vdW": [5.1, 4.1, 3.2], "HSE06-D3(BJ)": [3.3, 2.3, 1.7], "ωB97M-V": [3.7, 2.6, 2.0], "spread": [2.3, 2.1, 1.8]}}}, "inhibitor_layers": {"W(110)": {"form": "a layer of SiC₅H₁₄N from SiMe₃(NMe₂), held by C–W and N–W bonds (SiMe₃(NMe₂) → SiC₅H₁₄N* + ½ H₂)", "molecules_in_the_cell": 3, "molecules_per_nm2": 2.0, "height_Å": 5.4, "bonds_to_the_face": {"Si–W": {"for_each_molecule": 0.3, "mean_Å": 3.18}, "C–W": {"for_each_molecule": 2.3, "mean_Å": 2.36}, "N–W": {"for_each_molecule": 1.0, "mean_Å": 2.4}}, "share_of_the_face_hidden_from_above": 0.84, "widest_opening_from_above_Å": 1.4, "widest_opening_with_one_missing_Å": 7.0, "energy_of_adding_the_first_eV": {"r²SCAN+rVV10": -1.63, "rev-vdW-DF2": -1.39, "optB88-vdW": -1.34, "spread": "0.29 eV (18%)"}, "loss_by_heat": {"equation": "C₅H₁₄NSi* → CH₂* + C₄H₁₂NSi*", "doubts": ["Only the scission of one of each molecule's Si–C bonds was searched. Its other bonds may part far sooner.", "Some of these results are doubtful; see the notes after them."], "top_eV": {"r²SCAN+rVV10": 0.15, "rev-vdW-DF2": 0.16, "optB88-vdW": 0.23, "spread": "0.08 eV (53%)"}, "reaction_energy_eV": {"r²SCAN+rVV10": -0.3, "rev-vdW-DF2": -0.24, "optB88-vdW": -0.12, "spread": "0.18 eV (60%)"}, "vibrations": "calculated and estimated", "log10_rate_of_crossing_its_top_per_molecule_per_second": {"r²SCAN+rVV10": [11.0, 11.4, 11.6], "rev-vdW-DF2": [10.9, 11.2, 11.5], "optB88-vdW": [10.2, 10.7, 11.1], "spread": [0.8, 0.7, 0.5]}, "notes_on_the_results": {"doubts": ["By r²SCAN+rVV10 at 400 °C its product mostly falls back, so its rate of crossing is an upper limit on its decomposing by this path.", "In C₅H₁₄NSi* → CH₂* + C₄H₁₂NSi* nothing was followed to the gas. Its products lie where the path ended, which may be far above their lowest places. So the molecule may decompose nearly as fast as it crosses that top."]}}, "loss_by_H₂": {"equation": "C₅H₁₄NSi* + H₂ → SiMe₃(NMe₂) + H*", "doubts": ["Some of these results are doubtful; see the notes after them."], "top_eV": {"r²SCAN+rVV10": 0.24, "rev-vdW-DF2": 0.26, "optB88-vdW": 0.22, "spread": "0.04 eV (17%)"}, "reaction_energy_with_the_by_product_in_the_gas_eV": {"r²SCAN+rVV10": 0.5, "rev-vdW-DF2": 0.46, "optB88-vdW": 0.57, "spread": "0.11 eV (22%)"}, "vibrations": "calculated", "log10_rate_per_molecule_per_second": {"r²SCAN+rVV10": [-1.5, 1.7, 2.7], "rev-vdW-DF2": [-0.5, 2.0, 2.6], "optB88-vdW": [-0.6, 2.2, 2.9], "spread": [1.0, 0.5, 0.3]}, "notes_on_the_results": {"doubts": ["Its path passes through a minimum at -1.58 eV in r²SCAN+rVV10, and its rate includes the wait there, with another state's vibrations standing in for that minimum's.", "Its saddle is very loose, or another motion's.", "The layer is crowded, in that its weakest molecule gains 0.3 eV less than a lone one in r²SCAN+rVV10. Any one molecule's loss can relieve that, so a fast loss may only thin the layer."]}}}, "SiO₂": {"form": "a layer of SiC₃H₉ from SiMe₃(NMe₂), held by Si–O bonds, in place of some of the face's H (SiMe₃(NMe₂) + H* → SiC₃H₉* + C₂H₇N)", "molecules_in_the_cell": 4, "molecules_per_nm2": 2.8, "height_Å": 3.1, "bonds_to_the_face": {"Si–O": {"for_each_molecule": 1.0, "mean_Å": 1.67}}, "share_of_the_face_hidden_from_above": 0.79, "widest_opening_from_above_Å": 3.2, "widest_opening_with_one_missing_Å": 5.1, "face's_protons_left_in_the_cell": {"O–H": 2}, "energy_of_adding_the_first_eV": {"r²SCAN+rVV10": -1.06, "rev-vdW-DF2": -0.97, "optB88-vdW": -1.11, "HSE06-D3(BJ)": -1.12, "ωB97M-V": -1.06, "spread": "0.15 eV (14%)"}, "loss_by_heat": {"equation": "C₃H₉OSi* + H* → C₃H₁₀OSi", "doubts": ["Some of these results are doubtful; see the notes after them."], "top_eV": {"r²SCAN+rVV10": 1.49, "rev-vdW-DF2": 1.39, "optB88-vdW": 1.46, "HSE06-D3(BJ)": 1.59, "ωB97M-V": 1.52, "spread": "0.20 eV (13%)"}, "reaction_energy_with_the_by_product_in_the_gas_eV": {"r²SCAN+rVV10": 2.16, "rev-vdW-DF2": 1.95, "optB88-vdW": 2.21, "HSE06-D3(BJ)": 2.31, "ωB97M-V": 2.17, "spread": "0.36 eV (17%)"}, "vibrations": "calculated and estimated", "log10_rate_per_molecule_per_second": {"r²SCAN+rVV10": [-1.4, 2.0, 4.1], "rev-vdW-DF2": [-0.4, 2.7, 4.7], "optB88-vdW": [-1.5, 2.2, 4.3], "HSE06-D3(BJ)": [-2.5, 1.3, 3.5], "ωB97M-V": [-1.7, 1.8, 3.9], "spread": [2.1, 1.4, 1.2]}, "notes_on_the_results": {"doubts": ["Its top has no imaginary vibration among the atoms that were moved, so it's very flat, or needs more of the face to move.", "A path with a saddle 0.28 eV lower was passed over, for its poorer product or its other stages.", "The step C₃H₉OSi* + H* → C₃H₁₀OSi uses up a cell's 2 remaining acidic H, so by itself it can take at most 2 of its 4 molecules, and only thins the layer.", "The layer is crowded, in that its weakest molecule gains 0.4 eV less than a lone one in r²SCAN+rVV10. Any one molecule's loss can relieve that, so a fast loss may only thin the layer."]}}, "loss_by_H₂": {"equation": "C₃H₉Si* + H₂ → C₃H₁₀Si + H*", "doubts": ["Some of these results are doubtful; see the notes after them."], "top_eV": {"r²SCAN+rVV10": 2.46, "rev-vdW-DF2": 2.38, "optB88-vdW": 2.44, "HSE06-D3(BJ)": 2.45, "ωB97M-V": 2.59, "spread": "0.21 eV (9%)"}, "reaction_energy_with_the_by_product_in_the_gas_eV": {"rev-vdW-DF2": 1.13, "optB88-vdW": 1.4, "HSE06-D3(BJ)": 1.21, "ωB97M-V": 1.29}, "vibrations": "calculated", "log10_rate_per_molecule_per_second": {"rev-vdW-DF2": [-19.4, -14.2, -10.9], "optB88-vdW": [-20.0, -14.7, -11.3], "HSE06-D3(BJ)": [-14.7, -11.3], "ωB97M-V": [-21.4, -15.8, -12.2]}, "notes_on_the_results": {"doubts": ["The layer is crowded, in that its weakest molecule gains 0.4 eV less than a lone one in r²SCAN+rVV10. Any one molecule's loss can relieve that, so a fast loss may only thin the layer."]}}}}, "precursor_on_a_full_layer": {"W(110)": {"note": "These take the layer as given, though r²SCAN+rVV10 doesn't show it to stay at 250 or 400 or 550 °C.", "cell": "1.48 nm², with 147 atoms in the slab and its layer, 2×2 k-points and a cutoff of 540 eV", "doubts": ["Some of these results are doubtful; see the notes after them."], "not_searched": ["No further reaction was searched, since in the learned potential the precursor reacts freely with the face itself."], "whole_molecule": {"held_by": "bonding of its Mo to the face's W, bonding of its O to the face's W and bonding of its Cl to the face's W", "shortest_distances_Å": {"its Cl to the face's W": 2.44, "its O to the face's W": 1.85, "its Mo to the face's W": 2.59}, "height_of_its_Mo_above_the_undisturbed_layer's_highest_heavy_atom_Å": -2.6, "bader_charge_of_the_bound_molecule_e": -2.25, "binding_energy_eV": {"r²SCAN+rVV10": -4.74, "rev-vdW-DF2": -4.04, "optB88-vdW": -4.18, "spread": "0.70 eV (15%)"}, "vibrations": "estimated", "desorption": {"log10_prefactor_per_second_at_400_C": 18.0, "log10_rate_constant_per_second": {"r²SCAN+rVV10": [-26.4, -16.5, -10.3], "rev-vdW-DF2": [-19.8, -11.3, -6.0], "optB88-vdW": [-21.0, -12.3, -6.8], "spread": [6.6, 5.2, 4.3]}}}, "fastest_reaction_by_r²SCAN+rVV10_at_400_C": {"equation": "MoOCl₄ → MoOCl₃* + Cl*, where the product has changes beyond this equation (1 more Cl parted from the Mo)", "doubts": ["Some of these results are doubtful; see the notes after them."], "sort": "scission of its Mo–Cl bond", "lengths_at_its_top_Å": {"Mo–Cl, parting": 2.86}, "barrier_eV": {"r²SCAN+rVV10": 0.56, "rev-vdW-DF2": 0.48, "optB88-vdW": 0.51, "spread": "0.08 eV (14%)"}, "top_eV": {"r²SCAN+rVV10": -4.18, "rev-vdW-DF2": -3.56, "optB88-vdW": -3.66, "spread": "0.62 eV (15%)"}, "reaction_energy_eV": {"r²SCAN+rVV10": -4.85, "rev-vdW-DF2": -4.17, "optB88-vdW": -4.25, "spread": "0.68 eV (14%)"}, "vibrations": "from the clean face and estimated", "log10_prefactor_per_second_at_400_C": 13.2, "notes_on_the_results": {"doubts": ["By r²SCAN+rVV10 at 400 °C its product mostly falls back, so its rate rests on the assumed further step, and would be higher if that is quicker.", "The search moved inhibitors by up to 2.7 Å across the face, and the energies include that. No barrier to those moves was calculated, so the layer may block more than this shows.", "Other bonds changed too, or an inhibitor was pushed up, and the energies include that."]}}, "log10_rate_of_the_fastest_reaction_per_site_per_second": {"r²SCAN+rVV10": [1.1, 0.9, 0.7], "rev-vdW-DF2": [1.2, 0.9, 0.8], "optB88-vdW": [0.7, 0.6, 0.5], "spread": [0.5, 0.3, 0.3]}, "notes_on_the_results": {"doubts": ["The search moved inhibitors by up to 2.7 Å across the face, and the energies include that. No barrier to those moves was calculated, so the layer may block more than this shows."]}}, "SiO₂": {"note": "These take the layer as given, though r²SCAN+rVV10 doesn't show it to stay at 400 or 550 °C.", "cell": "1.45 nm², with 149 atoms in the slab and its layer, 1×1 k-points and a cutoff of 540 eV", "not_searched": ["The clean face's reaction O–H* + MoOCl₄ → O–MoCl₄(OH)* wasn't searched here."], "whole_molecule": {"held_by": "no bond or hydrogen bond, going by distances", "shortest_distances_Å": {"its Cl to an inhibitor's H": 2.85}, "height_of_its_Mo_above_the_undisturbed_layer's_highest_heavy_atom_Å": 1.4, "bader_charge_of_the_bound_molecule_e": -0.03, "binding_energy_eV": {"r²SCAN+rVV10": -0.5, "rev-vdW-DF2": -0.45, "optB88-vdW": -0.68, "HSE06-D3(BJ)": -0.63, "spread": "0.23 eV (46%)"}, "vibrations": "estimated", "desorption": {"log10_rate_constant_per_second": {"r²SCAN+rVV10": ["at once", "at once", "at once"], "rev-vdW-DF2": ["at once", "at once", "at once"], "optB88-vdW": [11.4, 12.6, "at once"], "HSE06-D3(BJ)": [11.8, 12.9, "at once"]}}}, "fastest_reaction_by_r²SCAN+rVV10_at_400_C": {"equation": "O–[C₃H₉Si]* + MoOCl₄ → O–MoCl₄(O[C₃H₉Si])*, where the inhibitor's group is in square brackets", "doubts": ["Some of these results are doubtful; see the notes after them."], "sort": "an attack across the Si–O bond that anchors the inhibitor", "lengths_at_its_top_Å": {"Si–O, parting": 2.29, "Si–O, forming": 1.94, "Mo–O, forming": 2.06}, "barrier_eV": {"r²SCAN+rVV10": 1.94, "rev-vdW-DF2": 2.03, "optB88-vdW": 1.96, "HSE06-D3(BJ)": 2.19, "spread": "0.25 eV (13%)"}, "top_eV": {"r²SCAN+rVV10": 1.44, "rev-vdW-DF2": 1.58, "optB88-vdW": 1.29, "HSE06-D3(BJ)": 1.55, "spread": "0.29 eV (20%)"}, "reaction_energy_eV": {"r²SCAN+rVV10": -0.03, "rev-vdW-DF2": 0.13, "optB88-vdW": -0.13, "HSE06-D3(BJ)": 0.08, "spread": "0.26 eV"}, "vibrations": "estimated", "log10_prefactor_per_second_at_400_C": 12.4, "notes_on_the_results": {"doubts": ["By r²SCAN+rVV10 at 400 °C its product mostly falls back, so its rate rests on the assumed further step, and would be higher if that is quicker."]}}, "log10_rate_of_the_fastest_reaction_per_site_per_second": {"r²SCAN+rVV10": [-15.3, -13.7, -11.7], "rev-vdW-DF2": [-16.7, -15.0, -12.8], "optB88-vdW": [-13.8, -13.0, -10.9], "HSE06-D3(BJ)": [-16.4, -14.6, -12.0], "spread": [2.9, 2.0, 1.9]}, "other_reactions": [{"equation": "O–H* + MoOCl₄ → O–MoOCl₃* + HCl", "r²SCAN+rVV10": {"reaction_energy_with_the_by_product_in_the_gas_eV": 0.84}}]}}, "precursor_on_a_layer_with_one_molecule_missing": {"W(110)": {"note": "These take the layer as given, though r²SCAN+rVV10 doesn't show it to stay at 250 or 400 or 550 °C.", "cell": "1.48 nm², with 126 atoms in the slab and its layer, 2×2 k-points and a cutoff of 540 eV", "not_searched": ["No further reaction was searched, since in the learned potential the precursor reacts freely with the face itself."], "whole_molecule": {"held_by": "bonding of its Mo to the face's W, bonding of its O to the face's W and bonding of its Cl to the face's W", "shortest_distances_Å": {"its O to the face's W": 1.97, "its Mo to the face's W": 2.61}, "height_of_its_Mo_above_the_undisturbed_layer's_highest_heavy_atom_Å": -2.6, "bader_charge_of_the_bound_molecule_e": -2.4, "binding_energy_eV": {"r²SCAN+rVV10": -6.12, "rev-vdW-DF2": -5.37, "optB88-vdW": -5.39, "spread": "0.75 eV (12%)"}, "vibrations": "estimated", "desorption": {"log10_prefactor_per_second_at_400_C": 18.0, "log10_rate_constant_per_second": {"r²SCAN+rVV10": [-39.7, -26.8, -18.7], "rev-vdW-DF2": [-32.5, -21.2, -14.1], "optB88-vdW": [-32.7, -21.4, -14.2], "spread": [7.2, 5.6, 4.6]}}}, "fastest_reaction_by_r²SCAN+rVV10_at_400_C": {"equation": "MoOCl₄ → its products* (Mo–O parted)", "doubts": ["Some of these results are doubtful; see the notes after them."], "sort": "the reaction of a pose as DFT relaxed it", "reaction_energy_eV": {"r²SCAN+rVV10": -7.63, "rev-vdW-DF2": -6.81, "optB88-vdW": -6.87, "spread": "0.82 eV (11%)"}, "vibrations": "estimated", "notes_on_the_results": {"doubts": ["No barrier was found on the path to its product, so its rate is an upper limit.", "That nothing hinders its way from the gas is the learned potential's finding alone."]}}, "log10_rate_of_the_fastest_reaction_per_site_per_second": {"r²SCAN+rVV10": [4.2, 4.1, 4.1], "rev-vdW-DF2": [4.2, 4.1, 4.1], "optB88-vdW": [4.2, 4.1, 4.1], "spread": [0.0, 0.0, 0.0]}, "other_reactions": [{"equation": "MoOCl₄ → MoOCl₃* + Cl*", "r²SCAN+rVV10": {"reaction_energy_eV": -7.3}}]}, "SiO₂": {"note": "These take the layer as given, though r²SCAN+rVV10 doesn't show it to stay at 400 or 550 °C.", "cell": "1.45 nm², with 137 atoms in the slab and its layer, 1×1 k-points and a cutoff of 540 eV", "not_searched": ["The clean face's reaction O–H* + MoOCl₄ → O–MoCl₄(OH)* wasn't searched here."], "whole_molecule": {"held_by": "no bond or hydrogen bond, going by distances", "shortest_distances_Å": {"its Cl to an inhibitor's H": 2.75}, "height_of_its_Mo_above_the_undisturbed_layer's_highest_heavy_atom_Å": 0.5, "bader_charge_of_the_bound_molecule_e": -0.01, "binding_energy_eV": {"r²SCAN+rVV10": -0.63, "rev-vdW-DF2": -0.54, "optB88-vdW": -0.81, "HSE06-D3(BJ)": -0.75, "spread": "0.27 eV (43%)"}, "vibrations": "estimated", "desorption": {"log10_prefactor_per_second_at_400_C": 16.6, "log10_rate_constant_per_second": {"r²SCAN+rVV10": [11.9, 13.0, "at once"], "rev-vdW-DF2": [12.8, "at once", "at once"], "optB88-vdW": [10.1, 11.6, 12.5], "HSE06-D3(BJ)": [10.7, 12.0, 12.8], "spread": [2.7, null, null]}}}, "fastest_reaction_by_r²SCAN+rVV10_at_400_C": {"equation": "O–H* + MoOCl₄ → O–MoOCl₃* + HCl", "sort": "exchange of its Cl with the face's O–H", "lengths_at_its_top_Å": {"O–H, parting": 1.22, "H–Cl, forming": 1.53, "Mo–O, forming": 2.03}, "barrier_eV": {"r²SCAN+rVV10": 0.94, "rev-vdW-DF2": 0.99, "optB88-vdW": 1.01, "HSE06-D3(BJ)": 1.05, "spread": "0.11 eV (12%)"}, "top_eV": {"r²SCAN+rVV10": 0.31, "rev-vdW-DF2": 0.45, "optB88-vdW": 0.2, "HSE06-D3(BJ)": 0.3, "spread": "0.25 eV (81%)"}, "reaction_energy_with_the_by_product_in_the_gas_eV": {"r²SCAN+rVV10": 0.17, "rev-vdW-DF2": 0.27, "optB88-vdW": 0.05, "HSE06-D3(BJ)": 0.07, "spread": "0.22 eV (129%)"}, "desorption_barrier_of_the_by_product_eV": {"r²SCAN+rVV10": 0.31, "rev-vdW-DF2": 0.22, "optB88-vdW": 0.31, "HSE06-D3(BJ)": 0.26, "spread": "0.09 eV (29%)"}, "vibrations": "calculated and from the clean face and estimated", "log10_prefactor_per_second_at_400_C": 12.4}, "log10_rate_of_the_fastest_reaction_per_site_per_second": {"r²SCAN+rVV10": [-3.1, -2.5, -2.1], "rev-vdW-DF2": [-4.5, -3.6, -3.0], "optB88-vdW": [-2.0, -1.7, -1.4], "HSE06-D3(BJ)": [-3.0, -2.4, -2.0], "spread": [2.5, 1.9, 1.6]}}}, "comparison": {"about": "These are calculated steps on ideal slabs, and no forecast of whether or where a film grows, even where the methods agree. A rule that we built on such steps called 22 of 50 published cases of selective deposition rightly (44%), where always saying “no selectivity” gets 25. What follows comes from the same states as the rates above. The precursor's uptake is how often an empty site gains it for at least a second. Where the bound molecule stays that long, every collision is assumed to count, less any that a calculated saddle before that state turns back. Otherwise it's the collisions times the chance of its likeliest reaction that leaves its central atom there. It has a range where a product can fall back or carry that atom off, or where the whole molecule, if it ignored its neighbours, would fill most sites but leaves within a second, as the further step that uses that state up takes a second or no time. Where r²SCAN+rVV10 has a by-product leave within that second, its calculated exit is the further step, and gives no range. By our own criterion the inhibitor stays where a lone molecule takes the layer's form within 100 s at 100 Pa, and then can't return to the gas within a second. A form that loses an H to a metal, or an acidic one to a bare metallic nitride's N or a metal's adsorbed O (whose hop to the metal is assumed), stays instead unless it's over 0.2 eV uphill in free energy, with that H adsorbed or gone as H₂ at 0.1 Pa, and always where we lack the H's energy. The layer is then taken to be complete, unless heat removes one of its molecules, or takes one over the top of a scission on a metal (other than a β hydrogen's), within a second, which may only thin it, and the precursor then has no rate. Nor has it where a form that wouldn't last crosses such a top, or loses one of two fragments other than H, sooner than it returns to the gas. Otherwise, where no form stays the surface is taken to be clean, though a few molecules may still break there, and where only another form does, whose layer wasn't calculated, the precursor has no rate. A layer is full by our own cut-off on what a further molecule gains, and a missing molecule's site is as it was before the inhibitor came. Further bonds, cross-links and reactions of a molecule's leftover ligands are left out, and only a few sorts of loss were searched. A form that has given off a by-product is assumed not to return, though on a hydroxylated oxide it might, by taking a neighbouring OH's proton.", "the_inhibitor's_fate": {"W(110)": {"note": "These leave out a possible way of decomposing, which wasn't searched.", "r²SCAN+rVV10": ["thins or decomposes", "thins or decomposes", "thins or decomposes"], "rev-vdW-DF2": ["thins or decomposes", "thins or decomposes", "thins or decomposes"], "optB88-vdW": ["thins or decomposes", "thins or decomposes", "thins or decomposes"]}, "SiO₂": {"r²SCAN+rVV10": ["stays", "is thinned by heat", "is thinned by heat"], "rev-vdW-DF2": ["stays", "is thinned by heat", "is thinned by heat"], "optB88-vdW": ["stays", "is thinned by heat", "is thinned by heat"], "HSE06-D3(BJ)": ["stays", "is thinned by heat", "is thinned by heat"], "ωB97M-V": ["stays", "is thinned by heat", "is thinned by heat"]}}, "log10_of_the_precursor's_uptake_on_W(110)_over_that_on_SiO₂": {"without the inhibitor": {"r²SCAN+rVV10": [2.7, 3.1, 3.3], "rev-vdW-DF2": [3.6, 3.8, 3.8], "optB88-vdW": [2.4, 2.8, 3.0], "spread": [1.2, 1.0, 0.8]}}, "at_400_C": {"the inhibitor": "By r²SCAN+rVV10, on W(110) the inhibitor thins or decomposes, and on SiO₂ it is thinned by heat. On W(110) the layer's form lasts only if the H that it loses is carried off. On W(110) heat breaks up a better-held molecule of the layer in very roughly 10^-11 s (C₅H₁₄NSi* → CH₂* + C₄H₁₂NSi*, -0.3 eV), though its fragments may rejoin. What that leaves can differ from the calculated gap. On W(110) H₂ removes a better-held molecule of the layer in very roughly 10^-2 s (C₅H₁₄NSi* + H₂ → SiMe₃(NMe₂) + H*, +0.5 eV), which may only thin it, as it's crowded. What that leaves can differ from the calculated gap. On SiO₂ the inhibitor's own barrier is rough, as its top is no saddle. On SiO₂ heat removes a better-held molecule of the layer in very roughly 10^-2 s (C₃H₉OSi* + H* → C₃H₁₀OSi, +2.2 eV), but that uses up the acidic H, and so only thins it. What that leaves can differ from the calculated gap.", "without the inhibitor": "By r²SCAN+rVV10, on W(110) the precursor is taken up by reacting (MoOCl₄ → MoOCl₃* + Cl*), at about 10^4 s⁻¹. On W(110) DFT didn't search for a barrier on the way to that path's start, so the rate may be too high. On SiO₂ the precursor is taken up by reacting (O–H* + MoOCl₄ → O–MoOCl₃* + HCl), at about 10^1 s⁻¹. On SiO₂ that reaction may have an easier way than the one that is given, so the rate may be too low. Its calculated uptake is at least tenfold faster on W(110) by all 3 methods. It's over 1 s⁻¹ on both by all 3 methods."}}}